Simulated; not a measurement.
{"formula": "CsKCd2Cl6", "space_group": "Cmcm", "property": "orbital make-up of the electronic states", "method": {"name": "r²SCAN+rVV10, with Löwdin's projections of the states", "program": "our DFT code", "known_error": "In our tests on 61 crystals, our DFT code and VASP agreed within 0.05 eV on a centre and 1 point on a share nine times in ten, but another choice of orbitals often changes a share by 10 to 60% of itself, and typically moves a centre by 0.1 eV, or by 0.3 for an early metal's d and 0.7 for a metal's p."}, "notes": ["Our DFT code projects the states on free atoms' orbitals, made orthogonal by Löwdin's method, and our own script averages over energy, so counts and shares are approximate.", "A shell's centre is the mean energy of the middle 80% of its filled states, over all its element's atoms, and its marks are the means around their 10% and 90% points. Its count includes its share of the bonds, so a formally empty shell has one too.", "In our tests against measurement (in arXiv:1505.05245 and arXiv:2007.11150), r²SCAN put the d states of Zn and Cd 1.6 to 3.2 eV too high.", "Energies are from the valence-band top, and states are counted down to −17 eV. A shell may have gaps between its marks, so its centre is a mean and needn't be a level. Weight in a distant band can pull a mark far out, and the centre too.", "The shares of the highest filled and the lowest empty state are means over any states that are degenerate with them. Those within 0.3 eV can differ, since a flatter band nearby can outweigh that state.", "The empty d shell of Cs isn't projected on, so the other atoms' shares take in part of that weight.", "These states are calculated without spin–orbit coupling, which would split Cs 5p.", "The remaining notes are on the crystal's structure and ground state.", "The gap of a halide in r²SCAN+rVV10 is typically 25 to 35% too narrow, by our tests."], "caution": "Some of these results are doubtful; see the notes after them.", "structure": {"cell": {"a": 16.558, "b": 11.34, "c": 5.709}, "sites": [["Cs", "4c", 0, 0.1211, 0.25], ["K", "4c", 0, 0.6223, 0.25], ["Cd", "8g", 0.2472, 0.3759, 0.25], ["Cl", "8g", 0.1006, 0.3852, 0.25], ["Cl", "8g", 0.1063, 0.8566, 0.25], ["Cl", "8g", 0.2438, 0.1221, 0.25]], "relaxed_in": "r²SCAN+rVV10", "starting_structure": "a calculated one from the Alexandria database"}, "values": {"filled_shells": {"Cs 5p": {"electrons_per_atom": 6.0, "centre_eV": -5.89, "lower_mark_eV": -6.3, "upper_mark_eV": -5.1}, "K 3p": {"electrons_per_atom": 6.0, "centre_eV": -11.42, "lower_mark_eV": -11.5, "upper_mark_eV": -11.4}, "Cd 4d": {"electrons_per_atom": 10.0, "centre_eV": -6.72, "lower_mark_eV": -6.9, "upper_mark_eV": -6.4}, "Cl 3p": {"electrons_per_atom": 5.7, "centre_eV": -1.23, "lower_mark_eV": -3.0, "upper_mark_eV": -0.4}}, "shares_within_0.3_eV_of_the_valence_band_top_percent": {"Cl 3p": 93, "Cd 4d": 5, "the rest": 2}, "shares_within_0.3_eV_of_the_conduction_band_bottom_percent": {"Cl 3p": 18, "Cd 4d": 1, "the rest": 81}, "shares_of_the_highest_filled_state_percent": {"Cl 3p": 90, "Cd 4d": 8, "the rest": 1}, "shares_of_the_lowest_empty_state_percent": {"Cl 3p": 16, "Cd 4d": 1, "the rest": 83}}, "ground_state": {"method": "r²SCAN+rVV10", "program": "our DFT code", "energy_above_hull_meV_per_atom": 68, "magnetic_order": "none"}, "notes_on_the_results": {"notes": ["The highest energy at which Cs 5p holds most of the states is −5.59 eV, and the next band begins 1.75 eV above that. The highest energy at which K 3p holds most of the states is −11.34 eV, and the next band begins 4.25 eV above that.", "The rest of the states lies in shells that aren't named, such as most elements' outer s, or in no orbital, as between the atoms. At the conduction-band bottom it is so large that the named shells are a poor description. Most metals' empty p shells aren't projected on, so their neighbours' counts and shares take in part of that weight.", "The remaining notes are on the crystal's structure and ground state.", "The crystal's relaxation began in space group C2/c with 20 atoms in the primitive cell, and ended within 0.03 Å of the higher symmetry of space group Cmcm."]}, "run_times": {"this_property": ["Our DFT code, r²SCAN+rVV10 single point with density of states (20 atoms, 45 k-points, 360-point k-mesh for the density of states): 2.1 min on 16 vCPUs (Intel Xeon)."]}}